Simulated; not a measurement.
{"step": "CNC(CH3)NC* → CNC(CH2)NC* + H*", "face": "Ru(0001)", "about": "Part of a network of reactions for the thermal atomic layer deposition of Ru on itself. The slab was cut from the crystal at rev-vdW-DF2's lattice (a = 2.711, c = 4.276 Å), and is 6.4 Å thick, with its lowest 50% of atoms held. In rev-vdW-DF2's tests of this slab with Cl, CO and an adatom, a finer k-mesh than the energies' moved an energy of adsorption by up to 0.01 eV (0.5%), a wider cell (where the site was the same) by 0.01 eV (0.6%), and more held layers by 0.07 eV (3.3%), where the percentages are of those energies' mean size.", "method": "Plane-wave PAW DFT in our DFT code. rev-vdW-DF2 made the structures and vibrations, from starts that learned potentials proposed, and r²SCAN+rVV10, optB88-vdW and RPBE are single points on those structures. optB88-vdW is close kin to rev-vdW-DF2, so their agreement shows little, and RPBE has no dispersion, so it binds large fragments too weakly. A star marks what is adsorbed. Each fragment is alone in its cell on a clean face, where a film that grows is crowded and rough. Energies are electronic, with no zero-point energy unless they say so. The slab is Ru64, with its lowest 32 atoms held, in a cell of 1.02 nm² by 25 Å, with a dipole correction. Its k-mesh is 2×2 shifted for structures and 3×3 shifted for energies, which are extrapolated from a Gaussian smearing of 0.2 eV. Each energy had a search for lower electronic states. rev-vdW-DF2's also tested for a magnet, and the other methods have spin only where it found one. Wavenumbers are with the slab held still, so by the reduced mass the stretch of a bond to one of its atoms is too low, by up to about half where that atom is much the lighter. Reactants and products are each at their lowest found, and apart, from runs that aren't among those timed here. Atoms count as bonded within 1.22 times the sum of their covalent radii plus 0.1 Å, and hollows of different stacking aren't told apart.", "search": "The learned potential PET-MAD began 18 scans and 40 guesses with the bonds half made, and refined the lowest, which it also tried at 24 other places. Another learned potential climbed from 32 copies of the lowest tops. DFT tried 2 of the lowest paths, and a lower one may exist. Moves between sites and conformers are taken to be faster than the step. One calculator jumped between all these structures, which is the likely cause of any warning on its trajectory's energy.", "known_errors": ["Against 15 barriers of small molecules on Ru, Rh, Ir and NiAl, derived from measurements (three are those of functionals that match molecular beams, one of them RPBE), the mean absolute error was 0.41 eV (46% of the mean size) in rev-vdW-DF2, 0.50 (55%) in r²SCAN+rVV10, 0.35 (39%) in optB88-vdW and 0.16 (18%) in RPBE. On average rev-vdW-DF2 put the 7 from the gas 0.56 eV (77%) too low, the 5 splittings on the surface 0.29 eV (31%) too low and the 3 recombinations 0.28 eV (22%) too high. In rev-vdW-DF2, 29 differences between them of over 0.2 eV (0.87 on average) were 58% off, and 86% had the right sign. So rev-vdW-DF2 missed our pass mark (0.2 eV and 25%, with differences under 50% off and 85% right in sign). RPBE met it. Trends between faces are barely tested. No measured case had a halogen, a precursor or a large ligand, or was on Mo or a silicide.", "A random 162 steps were searched again on PET-MAD alone, about three times as hard and from another seed. In rev-vdW-DF2 its top was over 0.1 eV lower (about 14% of a typical barrier) in 24, and that much higher in 11. Only 10 of the lower ones were converged saddles that lead to the products, and those were at most 0.5 eV lower.", "As a test of the program alone, VASP made r²SCAN+rVV10 single points on the same structures for 1099 steps of smaller fragments without spin. Its barriers differed from our DFT code's by a mean 0.004 eV (0.6% of their mean size), and by at most 0.03."], "outcome": "The top is a saddle that was converged on DFT's forces, with a negative curvature along its mode. DFT relaxations from its two sides gave the structures before and after it. Those could stop at 0.05 eV/Å, so either may be a shelf and no true minimum.", "top_above_the_reactants_eV": {"rev-vdW-DF2": 0.83, "r²SCAN+rVV10": 0.68, "optB88-vdW": 1.04, "RPBE": 1.44, "range": "0.76 eV, 76% of their mean size (0.36 eV without RPBE)"}, "reaction_energy_eV": {"rev-vdW-DF2": 0.04, "r²SCAN+rVV10": -0.16, "optB88-vdW": 0.24, "RPBE": 0.69, "range": "0.85 eV, 301% of their mean size (0.40 eV without RPBE)", "signs": "differ"}, "rates": {"about": "By transition-state theory, at kT/h over the highest in free energy of the top and the two sides, with no tunnelling, diffusion or count of equivalent paths. Where two fragments meet, a constant is per site, and is to be multiplied by both coverages. The adsorbate's atoms vibrate harmonically on a rigid slab, with imaginary modes and those under 50 cm⁻¹ raised to that, which understates the entropy of what is loosely bound.", "°C": [200, 300, 400], "forward": {"rev-vdW-DF2_zero_point_change_to_the_top_eV": -0.14, "rev-vdW-DF2_prefactor_over_the_top_at_300_°C_per_s": "2.8e+11", "log10_rate_constant_per_s": {"rev-vdW-DF2": [4.1, 5.4, 6.3], "r²SCAN+rVV10": [5.7, 6.7, 7.5], "optB88-vdW": [1.9, 3.6, 4.8], "RPBE": [-2.4, 0.1, 1.8], "range": [8.1, 6.6, 5.7], "range_without_RPBE": [3.8, 3.1, 2.7]}}, "backward": {"rev-vdW-DF2_zero_point_change_to_the_top_eV": -0.02, "rev-vdW-DF2_prefactor_over_the_top_at_300_°C_per_s": "2.1e+13", "log10_rate_constant_per_s": {"rev-vdW-DF2": [5.0, 6.5, 7.6], "r²SCAN+rVV10": [4.4, 6.0, 7.2], "optB88-vdW": [4.9, 6.4, 7.5], "RPBE": [5.4, 6.9, 7.9], "range": [1.0, 0.9, 0.7], "range_without_RPBE": [0.6, 0.5, 0.4]}}}, "in_rev-vdW-DF2": {"apart": {"CNC(CH3)NC*": "C to 3 Ru (×2)", "CNC(CH2)NC*": "C to 3 Ru (×2); N to 1 Ru (×2); C to 1 Ru", "H*": "H to 3 Ru"}, "along_the_path": {"before": {"eV_against_the_top_on_the_structures_mesh": -0.82, "parting_C4–H7_Å": 1.1, "bonded": "C to 3 Ru (×2); N to 1 Ru (×2)"}, "top": {"eV_against_the_top_on_the_structures_mesh": 0.0, "parting_C4–H7_Å": 1.53, "bonded": "C to 3 Ru (×2); N to 1 Ru (×2); C to 1 Ru; H to 1 Ru"}, "after": {"eV_against_the_top_on_the_structures_mesh": -0.79, "parting_C4–H7_Å": 2.6, "bonded": "C to 3 Ru (×2); N to 1 Ru (×2); C to 1 Ru; H to 3 Ru"}}, "at_the_top": {"bonds_to_the_slab_Å": {"C1–Ru(s)": [2.0, 2.03, 2.09], "N2–Ru(s)": [2.14], "C4–Ru(s)": [2.37], "H7–Ru(s)": [1.67], "N8–Ru(s)": [2.15], "C9–Ru(s)": [2.0, 2.03, 2.1]}, "own_bonds_Å": {"C1–N2": 1.36, "N2–C3": 1.39, "C3–C4": 1.48, "C4–H5": 1.1, "C4–H6": 1.09, "C3–N8": 1.39, "N8–C9": 1.36}, "bader_charge_e": -1.27, "bader_charges_e": {"C1": 0.01, "N2": -1.02, "C3": 0.74, "C4": -0.1, "H5": 0.07, "H6": 0.07, "H7": -0.02, "N8": -1.02, "C9": 0.01}, "work_function_eV": {"clean": 5.3, "with_it": 5.03}, "d_band_centre_of_the_bonded_atoms_when_clean_eV": -1.46, "largest_move_of_a_slab_atom_Å": 0.16, "wavenumbers_cm-1": "969i 153 181 241 289 308 389 433 448 495 507 511 594 600 693 783 800 1002 1104 1134 1179 1206 1223 1391 1853 2979 3073", "structure_Å": "C1 0.00 0.00 1.32; N2 -0.93 -0.67 2.06; C3 -0.87 -2.06 2.12; C4 -2.12 -2.79 2.43; H5 -1.92 -3.63 3.11; H6 -2.91 -2.14 2.82; H7 -2.83 -3.89 1.63; N8 0.31 -2.79 2.07; C9 1.34 -2.32 1.32; Ru(s) 1.42 -0.72 0.11; Ru(s) 0.01 1.64 0.12; Ru(s) -1.42 -0.74 -0.02; Ru(s) -2.72 -3.10 0.16; Ru(s) -0.02 -3.18 -0.02; Ru(s) 2.76 -3.13 0.11"}}, "run_times": ["a search for a fragment's poses with the learned potential PET-MAD (73 atoms): 248 s on 16 vCPUs (AMD EPYC).", "a search for a step's saddles with the learned potential PET-MAD (73 atoms): 685 s on 16 vCPUs (AMD EPYC).", "rev-vdW-DF2 search for a saddle and its ends in our DFT code, with the learned potential PET-MAD choosing the steps (73 atoms): 528 s on 16 vCPUs (AMD EPYC).", "rev-vdW-DF2 relaxation of a slab in our DFT code (64 atoms): 29 s on 16 vCPUs (AMD EPYC).", "rev-vdW-DF2 single point on a slab in our DFT code, with a search for lower electronic states, 3 runs (64 to 73 atoms): 18 to 319 s each on 16 vCPUs (AMD EPYC).", "r²SCAN+rVV10 single point on a slab in our DFT code, with a search for lower electronic states, 2 runs (64 to 73 atoms): 115 to 244 s each on 16 vCPUs (AMD EPYC, Intel Xeon).", "optB88-vdW single point on a slab in our DFT code, with a search for lower electronic states, 2 runs (64 to 73 atoms): 35 to 50 s each on 16 vCPUs (AMD EPYC).", "RPBE single point on a slab in our DFT code, with a search for lower electronic states, 2 runs (64 to 73 atoms): 31 to 44 s each on 16 vCPUs (AMD EPYC).", "searches for saddles and their ends with a learned potential, and not DFT (73 atoms): 13 s on one shared H100.", "rev-vdW-DF2 force constants of an adsorbate by finite differences in our DFT code, 2 runs (73 atoms): 369 to 476 s each on 16 vCPUs (AMD EPYC)."]}